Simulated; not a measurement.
{"material": "amorphous Nd₂Zr₂O₇ on 4H-SiC", "family": "amorphous insulators on GaN and silicon carbide", "design": {"channel": "4H-SiC", "host": "Nd", "guest": "Zr", "share": 0.5, "nitrogen": 0}, "what": "one periodic stack of amorphous Nd₂Zr₂O₇ and 4H-SiC(0001), with two interfaces", "formula": "Nd16Zr16C120H24O68Si120", "method": "Quenched from the melt with the learned potential PET-MAD, and partly relaxed in r²SCAN (our DFT code) with the channel's inner planes held. The barriers use this stack's line-up, HSE06 edges for the channel, and dielectric-dependent PBE0 edges for the vibrating glass. The channel is two mirrored halves, whose backs are capped with hydrogen and face each other across a gap.", "check_against_measurements": {"summary": "Barriers for holes were compared with 18 photoemission values from three groups, mostly of simple oxides on GaN. A change of insulator within one group's values was 0.63 eV off, against 1.03 eV for predicting no change, but among the metal oxides alone it was hardly better than predicting no change. Barriers for electrons failed the same check (1.6 eV off, no better than no change), and oxynitrides, the interface's own dipole and the other properties are unchecked.", "properties": {"barrier for holes": {"bar": "missed, with an error in a change of 0.63 eV, where 0.5 was allowed and predicting no change gives 1.03", "least_change_taken_as_resolved": "0.65 eV"}}, "failed": {"barrier for electrons": "an error in a change of 1.63 eV, against a bar of 0.50 and 1.60 for predicting no change"}}, "known_limit": "Against 12 measured cases on GaN and SiC, ten of this method's conduction edges were within about 0.8 eV, as often high as low. MgO's was about 3 eV too low, and that of an oxide of Al and Ti 1.5 eV too high. So a change in the barrier for electrons between insulators was no better than predicting none. Where our DFT code holds a lanthanide's 4f shell in the core, it uses pslibrary's PAW files with an added f projector. That projector was set by agreement with VASP, so a repeat in VASP isn't wholly independent.", "caveats": ["The learned potential treated Nd as La. DFT has Nd with its 4f shell in the core, so the edges leave out any 4f levels.", "By our own rule, a cell is partly crystallised if its cations' strongest Bragg peak is over half a perfect crystal's. Glassy ones have 0.15 to 0.4 of it, and some lie between.", "The hybrid's gaps of these glasses can miss those of real films by about 2 eV either way. Silica's is 9.9 eV against a measured 8.9 (Afanas'ev and Stesmans, 2000), and MgO's barriers on GaN are 2.3 eV for holes and 0.1 for electrons, against a measured 1.2 and 2.8 (Supardan and colleagues, 2019)."], "quench_ps": 13.8, "partly_crystallised": false, "strongest_bragg_peak_of_the_cations": 0.36, "barriers_ev": {"electrons": -0.121, "holes": 2.523}, "r2scan_gap_at_one_k_point_ev": 2.129, "largest_force_left_ev_angstrom": 0.107, "structure_from_learned_potential": {"lattice_angstrom": [[9.228, 5.328, 0.0], [-9.228, 5.328, 0.0], [0.0, 0.0, 45.033]], "sites_fractional": [["Si", 0.9903, 0.492, 0.6073], ["Si", 0.1639, 0.8344, 0.6083], ["Si", 0.9983, 0.0022, 0.6085], ["Si", 0.1632, 0.3341, 0.608], ["Si", 0.3287, 0.6673, 0.609], ["Si", 0.3296, 0.1713, 0.609], ["Si", 0.4955, 0.5058, 0.6083], ["Si", 0.6678, 0.8338, 0.6098], ["Si", 0.4992, 0.0017, 0.6102], ["Si", 0.6618, 0.3343, 0.6087], ["Si", 0.8272, 0.6627, 0.6087], ["Si", 0.8323, 0.1632, 0.6075], ["C", 0.1607, 0.665, 0.5953], ["C", 0.3323, 0.0026, 0.5959], ["C", 0.1644, 0.1677, 0.5943], ["C", 0.3283, 0.5021, 0.5944], ["C", 0.4985, 0.8342, 0.5962], ["C", 0.4963, 0.3361, 0.5952], ["C", 0.6645, 0.6679, 0.5944], ["C", 0.8315, 0.9977, 0.5941], ["C", 0.6642, 0.1668, 0.5953], ["C", 0.8284, 0.4978, 0.5942], ["C", 0.9971, 0.8331, 0.5954], ["C", 0.9968, 0.3311, 0.5937], ["Si", 0.1656, 0.6663, 0.5528], ["Si", 0.3334, 0.0007, 0.5531], ["Si", 0.1664, 0.1668, 0.5525], ["Si", 0.3326, 0.5006, 0.5526], ["Si", 0.5, 0.8336, 0.5534], ["Si", 0.4993, 0.3339, 0.5529], ["Si", 0.6664, 0.6671, 0.5527], ["Si", 0.8329, 0.9991, 0.5525], ["Si", 0.6659, 0.1664, 0.553], ["Si", 0.8322, 0.4994, 0.5524], ["Si", 0.9994, 0.8333, 0.553], ["Si", 0.9995, 0.3329, 0.5522], ["C", 0.1667, 0.5, 0.5388], ["C", 0.3333, 0.8333, 0.5388], ["C", 0.1667, 1.0, 0.5388], ["C", 0.3333, 0.3333, 0.5388], ["C", 0.5, 0.6667, 0.5388], ["C", 0.5, 0.1667, 0.5388], ["C", 0.6667, 0.5, 0.5388], ["C", 0.8333, 0.8333, 0.5388], ["C", 0.6667, 1.0, 0.5388], ["C", 0.8333, 0.3333, 0.5388], ["C", 0.0, 0.6667, 0.5388], ["C", 0.0, 0.1667, 0.5388], ["Si", 0.1667, 0.5, 0.4967], ["Si", 0.3333, 0.8333, 0.4967], ["Si", 0.1667, 1.0, 0.4967], ["Si", 0.3333, 0.3333, 0.4967], ["Si", 0.5, 0.6667, 0.4967], ["Si", 0.5, 0.1667, 0.4967], ["Si", 0.6667, 0.5, 0.4967], ["Si", 0.8333, 0.8333, 0.4967], ["Si", 0.6667, 1.0, 0.4967], ["Si", 0.8333, 0.3333, 0.4967], ["Si", 0.0, 0.6667, 0.4967], ["Si", 0.0, 0.1667, 0.4967], ["C", 0.1667, 0.6667, 0.4827], ["C", 0.3333, 0.0, 0.4827], ["C", 0.1667, 0.1667, 0.4827], ["C", 0.3333, 0.5, 0.4827], ["C", 0.5, 0.8333, 0.4827], ["C", 0.5, 0.3333, 0.4827], ["C", 0.6667, 0.6667, 0.4827], ["C", 0.8333, 0.0, 0.4827], ["C", 0.6667, 0.1667, 0.4827], ["C", 0.8333, 0.5, 0.4827], ["C", 0.0, 0.8333, 0.4827], ["C", 0.0, 0.3333, 0.4827], ["Si", 0.1667, 0.6667, 0.4408], ["Si", 0.3333, 0.0, 0.4408], ["Si", 0.1667, 0.1667, 0.4408], ["Si", 0.3333, 0.5, 0.4408], ["Si", 0.5, 0.8333, 0.4408], ["Si", 0.5, 0.3333, 0.4408], ["Si", 0.6667, 0.6667, 0.4408], ["Si", 0.8333, 0.0, 0.4408], ["Si", 0.6667, 0.1667, 0.4408], ["Si", 0.8333, 0.5, 0.4408], ["Si", 0.0, 0.8333, 0.4408], ["Si", 0.0, 0.3333, 0.4408], ["C", 1.0, 0.5, 0.4269], ["C", 0.1667, 0.8333, 0.4269], ["C", 0.0, 0.0, 0.4269], ["C", 0.1667, 0.3333, 0.4269], ["C", 0.3333, 0.6667, 0.4269], ["C", 0.3333, 0.1667, 0.4269], ["C", 0.5, 0.5, 0.4269], ["C", 0.6667, 0.8333, 0.4269], ["C", 0.5, 1.0, 0.4269], ["C", 0.6667, 0.3333, 0.4269], ["C", 0.8333, 0.6667, 0.4269], ["C", 0.8333, 0.1667, 0.4269], ["Si", 1.0, 0.5, 0.3849], ["Si", 0.1667, 0.8333, 0.3849], ["Si", 0.0, 0.0, 0.3849], ["Si", 0.1667, 0.3333, 0.3849], ["Si", 0.3333, 0.6667, 0.3849], ["Si", 0.3333, 0.1667, 0.3849], ["Si", 0.5, 0.5, 0.3849], ["Si", 0.6667, 0.8333, 0.3849], ["Si", 0.5, 1.0, 0.3849], ["Si", 0.6667, 0.3333, 0.3849], ["Si", 0.8333, 0.6667, 0.3849], ["Si", 0.8333, 0.1667, 0.3849], ["C", 0.1667, 0.6667, 0.3709], ["C", 0.3333, 0.0, 0.3709], ["C", 0.1667, 0.1667, 0.3709], ["C", 0.3333, 0.5, 0.3709], ["C", 0.5, 0.8333, 0.3709], ["C", 0.5, 0.3333, 0.3709], ["C", 0.6667, 0.6667, 0.3709], ["C", 0.8333, 0.0, 0.3709], ["C", 0.6667, 0.1667, 0.3709], ["C", 0.8333, 0.5, 0.3709], ["C", 0.0, 0.8333, 0.3709], ["C", 0.0, 0.3333, 0.3709], ["H", 0.1667, 0.6667, 0.3471], ["H", 0.3333, 0.0, 0.3471], ["H", 0.1667, 0.1667, 0.3471], ["H", 0.3333, 0.5, 0.3471], ["H", 0.5, 0.8333, 0.3471], ["H", 0.5, 0.3333, 0.3471], ["H", 0.6667, 0.6667, 0.3471], ["H", 0.8333, 0.0, 0.3471], ["H", 0.6667, 0.1667, 0.3471], ["H", 0.8333, 0.5, 0.3471], ["H", 0.0, 0.8333, 0.3471], ["H", 0.0, 0.3333, 0.3471], ["Si", 0.0011, 0.4966, 0.0013], ["Si", 0.1678, 0.8322, 0.999], ["Si", 0.0038, 0.0017, 0.9997], ["Si", 0.1732, 0.3378, 0.001], ["Si", 0.3362, 0.6698, 0.9997], ["Si", 0.3377, 0.171, 0.9998], ["Si", 0.5049, 0.5095, 0.0017], ["Si", 0.6709, 0.834, 0.9993], ["Si", 0.5072, 0.0046, 0.9984], ["Si", 0.6713, 0.3339, 0.9985], ["Si", 0.8361, 0.6657, 0.0012], ["Si", 0.8398, 0.1689, 0.0001], ["C", 0.1685, 0.6674, 0.0137], ["C", 0.3371, 0.0011, 0.0124], ["C", 0.1698, 0.1676, 0.0138], ["C", 0.3363, 0.5049, 0.0149], ["C", 0.5046, 0.8366, 0.0128], ["C", 0.505, 0.3376, 0.0131], ["C", 0.6729, 0.6717, 0.0151], ["C", 0.8366, 0.0008, 0.0134], ["C", 0.6714, 0.1686, 0.0133], ["C", 0.8346, 0.4988, 0.0141], ["C", 0.0036, 0.835, 0.0136], ["C", 0.0038, 0.3326, 0.0148], ["Si", 0.1671, 0.667, 0.0558], ["Si", 0.334, 1.0, 0.0552], ["Si", 0.167, 0.1665, 0.0558], ["Si", 0.3335, 0.501, 0.0563], ["Si", 0.5009, 0.8341, 0.0554], ["Si", 0.5011, 0.334, 0.0555], ["Si", 0.6678, 0.6679, 0.0564], ["Si", 0.8337, 1.0, 0.0557], ["Si", 0.6673, 0.167, 0.0555], ["Si", 0.8329, 0.4993, 0.056], ["Si", 0.0008, 0.8338, 0.0558], ["Si", 0.0004, 0.3329, 0.0563], ["C", 0.1667, 0.5, 0.0698], ["C", 0.3333, 0.8333, 0.0698], ["C", 0.1667, 1.0, 0.0698], ["C", 0.3333, 0.3333, 0.0698], ["C", 0.5, 0.6667, 0.0698], ["C", 0.5, 0.1667, 0.0698], ["C", 0.6667, 0.5, 0.0698], ["C", 0.8333, 0.8333, 0.0698], ["C", 0.6667, 1.0, 0.0698], ["C", 0.8333, 0.3333, 0.0698], ["C", 0.0, 0.6667, 0.0698], ["C", 0.0, 0.1667, 0.0698], ["Si", 0.1667, 0.5, 0.1118], ["Si", 0.3333, 0.8333, 0.1118], ["Si", 0.1667, 1.0, 0.1118], ["Si", 0.3333, 0.3333, 0.1118], ["Si", 0.5, 0.6667, 0.1118], ["Si", 0.5, 0.1667, 0.1118], ["Si", 0.6667, 0.5, 0.1118], ["Si", 0.8333, 0.8333, 0.1118], ["Si", 0.6667, 1.0, 0.1118], ["Si", 0.8333, 0.3333, 0.1118], ["Si", 0.0, 0.6667, 0.1118], ["Si", 0.0, 0.1667, 0.1118], ["C", 0.1667, 0.6667, 0.1258], ["C", 0.3333, 0.0, 0.1258], ["C", 0.1667, 0.1667, 0.1258], ["C", 0.3333, 0.5, 0.1258], ["C", 0.5, 0.8333, 0.1258], ["C", 0.5, 0.3333, 0.1258], ["C", 0.6667, 0.6667, 0.1258], ["C", 0.8333, 0.0, 0.1258], ["C", 0.6667, 0.1667, 0.1258], ["C", 0.8333, 0.5, 0.1258], ["C", 0.0, 0.8333, 0.1258], ["C", 0.0, 0.3333, 0.1258], ["Si", 0.1667, 0.6667, 0.1677], ["Si", 0.3333, 0.0, 0.1677], ["Si", 0.1667, 0.1667, 0.1677], ["Si", 0.3333, 0.5, 0.1677], ["Si", 0.5, 0.8333, 0.1677], ["Si", 0.5, 0.3333, 0.1677], ["Si", 0.6667, 0.6667, 0.1677], ["Si", 0.8333, 0.0, 0.1677], ["Si", 0.6667, 0.1667, 0.1677], ["Si", 0.8333, 0.5, 0.1677], ["Si", 0.0, 0.8333, 0.1677], ["Si", 0.0, 0.3333, 0.1677], ["C", 1.0, 0.5, 0.1816], ["C", 0.1667, 0.8333, 0.1816], ["C", 0.0, 0.0, 0.1816], ["C", 0.1667, 0.3333, 0.1816], ["C", 0.3333, 0.6667, 0.1816], ["C", 0.3333, 0.1667, 0.1816], ["C", 0.5, 0.5, 0.1816], ["C", 0.6667, 0.8333, 0.1816], ["C", 0.5, 1.0, 0.1816], ["C", 0.6667, 0.3333, 0.1816], ["C", 0.8333, 0.6667, 0.1816], ["C", 0.8333, 0.1667, 0.1816], ["Si", 1.0, 0.5, 0.2236], ["Si", 0.1667, 0.8333, 0.2236], ["Si", 0.0, 0.0, 0.2236], ["Si", 0.1667, 0.3333, 0.2236], ["Si", 0.3333, 0.6667, 0.2236], ["Si", 0.3333, 0.1667, 0.2236], ["Si", 0.5, 0.5, 0.2236], ["Si", 0.6667, 0.8333, 0.2236], ["Si", 0.5, 1.0, 0.2236], ["Si", 0.6667, 0.3333, 0.2236], ["Si", 0.8333, 0.6667, 0.2236], ["Si", 0.8333, 0.1667, 0.2236], ["C", 0.1667, 0.6667, 0.2377], ["C", 0.3333, 0.0, 0.2377], ["C", 0.1667, 0.1667, 0.2377], ["C", 0.3333, 0.5, 0.2377], ["C", 0.5, 0.8333, 0.2377], ["C", 0.5, 0.3333, 0.2377], ["C", 0.6667, 0.6667, 0.2377], ["C", 0.8333, 0.0, 0.2377], ["C", 0.6667, 0.1667, 0.2377], ["C", 0.8333, 0.5, 0.2377], ["C", 0.0, 0.8333, 0.2377], ["C", 0.0, 0.3333, 0.2377], ["H", 0.1667, 0.6667, 0.2614], ["H", 0.3333, 0.0, 0.2614], ["H", 0.1667, 0.1667, 0.2614], ["H", 0.3333, 0.5, 0.2614], ["H", 0.5, 0.8333, 0.2614], ["H", 0.5, 0.3333, 0.2614], ["H", 0.6667, 0.6667, 0.2614], ["H", 0.8333, 0.0, 0.2614], ["H", 0.6667, 0.1667, 0.2614], ["H", 0.8333, 0.5, 0.2614], ["H", 0.0, 0.8333, 0.2614], ["H", 0.0, 0.3333, 0.2614], ["Zr", 0.7257, 0.8984, 0.8771], ["O", 0.1632, 0.826, 0.9622], ["Nd", 0.0595, 0.2111, 0.928], ["O", 0.8944, 0.3088, 0.9035], ["O", 0.9799, 0.4756, 0.6442], ["O", 0.1922, 0.288, 0.7851], ["Nd", 0.4754, 0.0785, 0.7444], ["O", 0.0644, 0.014, 0.8181], ["O", 0.6197, 0.214, 0.8324], ["O", 0.162, 0.5712, 0.8692], ["O", 0.8585, 0.4956, 0.8523], ["O", 0.4963, 0.1774, 0.6981], ["O", 0.6752, 0.8276, 0.9621], ["O", 0.6723, 0.3231, 0.9617], ["O", 0.33, 0.7939, 0.9098], ["Zr", 0.3259, 0.0144, 0.6743], ["O", 0.3825, 0.5353, 0.82], ["O", 0.8758, 0.073, 0.7825], ["O", 0.2411, 0.9185, 0.7725], ["O", 0.6568, 0.3351, 0.6452], ["Zr", 0.3889, 0.6734, 0.7904], ["O", 0.5115, 0.5366, 0.9664], ["O", 0.6297, 0.6507, 0.7058], ["O", 0.9955, 0.9973, 0.9625], ["O", 0.3663, 0.264, 0.837], ["Zr", 0.0263, 0.1889, 0.8127], ["O", 0.1798, 0.5668, 0.7044], ["Nd", 0.09, 0.6204, 0.9287], ["O", 0.2054, 0.5972, 0.7685], ["O", 0.2991, 0.3317, 0.7003], ["Nd", 0.6565, 0.0285, 0.8086], ["O", 0.1806, 0.3408, 0.9651], ["O", 0.5777, 0.4419, 0.8785], ["O", 0.9342, 0.3247, 0.8175], ["O", 0.8377, 0.667, 0.9648], ["O", 0.8164, 0.7857, 0.8537], ["Zr", 0.7862, 0.6135, 0.8738], ["Zr", 0.4843, 0.7387, 0.9288], ["Zr", 0.1323, 0.1857, 0.6756], ["O", 0.5824, 0.8291, 0.7729], ["O", 0.273, 0.1997, 0.901], ["O", 0.3486, 0.0042, 0.8717], ["O", 0.0037, 0.0119, 0.6451], ["O", 0.6737, 0.716, 0.9086], ["O", 0.6753, 0.8366, 0.6463], ["O", 0.9881, 0.6693, 0.6959], ["O", 0.8367, 0.1557, 0.6434], ["O", 0.7087, 0.1727, 0.7631], ["Nd", 0.347, 0.4583, 0.8675], ["O", 0.3238, 0.8665, 0.7034], ["O", 0.819, 0.6525, 0.6445], ["Zr", 0.497, 0.2226, 0.8635], ["O", 0.9363, 0.6832, 0.7782], ["O", 0.5046, 0.7756, 0.8703], ["Nd", 0.5371, 0.4226, 0.6808], ["O", 0.8497, 0.8974, 0.7323], ["Zr", 0.7069, 0.1756, 0.9323], ["Nd", 0.509, 0.7791, 0.6821], ["O", 0.6605, 0.9834, 0.912], ["Nd", 0.6917, 0.688, 0.7575], ["Zr", 0.8466, 0.8157, 0.9371], ["Nd", 0.4962, 0.3871, 0.9325], ["Zr", 0.3172, 0.7967, 0.8619], ["Nd", 0.2012, 0.4041, 0.7372], ["O", 0.5613, 0.2054, 0.9074], ["Nd", 0.1262, 0.721, 0.7376], ["O", 0.3406, 0.6827, 0.9632], ["O", 0.4871, 0.5206, 0.644], ["Nd", 0.1108, 0.0088, 0.8679], ["O", 0.8459, 0.1703, 0.9631], ["O", 0.3741, 0.5367, 0.9149], ["O", 0.5016, 0.2751, 0.7707], ["O", 0.6541, 0.0106, 0.71], ["O", 0.1576, 0.3261, 0.6441], ["O", 0.3166, 0.6724, 0.6459], ["Zr", 0.8212, 0.0626, 0.738], ["O", 0.5208, 0.0183, 0.9612], ["Zr", 0.0862, 0.85, 0.8021], ["Zr", 0.1234, 0.6363, 0.6686], ["O", 0.6358, 0.5195, 0.8028], ["Nd", 0.3315, 0.0084, 0.9296], ["Zr", 0.422, 0.3758, 0.7955], ["Zr", 0.9733, 0.3868, 0.8611], ["O", 0.8124, 0.0496, 0.8457], ["O", 0.0929, 0.2735, 0.8576], ["O", 0.9868, 0.1966, 0.7097], ["O", 0.9947, 0.4824, 0.9655], ["O", 0.132, 0.8039, 0.8415], ["O", 0.3418, 0.1776, 0.9634], ["Nd", 0.7386, 0.2196, 0.6761], ["O", 0.434, 0.5298, 0.7627], ["O", 0.1716, 0.8349, 0.6458], ["O", 0.4974, 0.007, 0.6475], ["O", 0.9275, 0.9789, 0.9029], ["Nd", 0.8855, 0.8152, 0.6806], ["O", 0.3217, 0.1756, 0.6462], ["Nd", 0.7662, 0.4059, 0.7974], ["O", 0.4024, 0.8292, 0.8198], ["O", 0.1534, 0.0151, 0.6935], ["O", 0.9347, 0.7123, 0.9065]]}, "structure_after_r2scan": {"lattice_angstrom": [[9.228, 5.328, 0.0], [-9.228, 5.328, 0.0], [0.0, 0.0, 45.033]], "sites_fractional": [["Si", 0.9936, 0.4952, 0.6074], ["Si", 0.1624, 0.8324, 0.6083], ["Si", 0.9969, 0.0, 0.6088], ["Si", 0.164, 0.3338, 0.608], ["Si", 0.3283, 0.6667, 0.609], ["Si", 0.3297, 0.1703, 0.6092], ["Si", 0.4962, 0.5076, 0.6091], ["Si", 0.6675, 0.8353, 0.6099], ["Si", 0.4958, 0.9995, 0.6097], ["Si", 0.6636, 0.3345, 0.6099], ["Si", 0.8274, 0.6629, 0.6089], ["Si", 0.8371, 0.1665, 0.6083], ["C", 0.1625, 0.6662, 0.5948], ["C", 0.3305, 0.0015, 0.5957], ["C", 0.1639, 0.1665, 0.5946], ["C", 0.3292, 0.5019, 0.5946], ["C", 0.4979, 0.8337, 0.5961], ["C", 0.4974, 0.3369, 0.5961], ["C", 0.6645, 0.6688, 0.5947], ["C", 0.8317, 0.9988, 0.5944], ["C", 0.6651, 0.1664, 0.5962], ["C", 0.829, 0.4977, 0.5945], ["C", 0.9967, 0.8324, 0.5953], ["C", 0.9988, 0.3332, 0.5937], ["Si", 0.1659, 0.6664, 0.5527], ["Si", 0.3328, 0.0004, 0.553], ["Si", 0.1661, 0.1664, 0.5527], ["Si", 0.3326, 0.5005, 0.5527], ["Si", 0.4999, 0.8333, 0.5533], ["Si", 0.4997, 0.3343, 0.5533], ["Si", 0.6663, 0.6672, 0.5529], ["Si", 0.8329, 0.9993, 0.5527], ["Si", 0.6664, 0.1665, 0.5534], ["Si", 0.8321, 0.4992, 0.5527], ["Si", 0.9993, 0.8331, 0.553], ["Si", 0.9998, 0.3331, 0.5523], ["C", 0.1667, 0.5, 0.5388], ["C", 0.3333, 0.8333, 0.5388], ["C", 0.1667, 1.0, 0.5388], ["C", 0.3333, 0.3333, 0.5388], ["C", 0.5, 0.6667, 0.5388], ["C", 0.5, 0.1667, 0.5388], ["C", 0.6667, 0.5, 0.5388], ["C", 0.8333, 0.8333, 0.5388], ["C", 0.6667, 1.0, 0.5388], ["C", 0.8333, 0.3333, 0.5388], ["C", 0.0, 0.6667, 0.5388], ["C", 0.0, 0.1667, 0.5388], ["Si", 0.1667, 0.5, 0.4967], ["Si", 0.3333, 0.8333, 0.4967], ["Si", 0.1667, 1.0, 0.4967], ["Si", 0.3333, 0.3333, 0.4967], ["Si", 0.5, 0.6667, 0.4967], ["Si", 0.5, 0.1667, 0.4967], ["Si", 0.6667, 0.5, 0.4967], ["Si", 0.8333, 0.8333, 0.4967], ["Si", 0.6667, 1.0, 0.4967], ["Si", 0.8333, 0.3333, 0.4967], ["Si", 0.0, 0.6667, 0.4967], ["Si", 0.0, 0.1667, 0.4967], ["C", 0.1667, 0.6667, 0.4827], ["C", 0.3333, 0.0, 0.4827], ["C", 0.1667, 0.1667, 0.4827], ["C", 0.3333, 0.5, 0.4827], ["C", 0.5, 0.8333, 0.4827], ["C", 0.5, 0.3333, 0.4827], ["C", 0.6667, 0.6667, 0.4827], ["C", 0.8333, 0.0, 0.4827], ["C", 0.6667, 0.1667, 0.4827], ["C", 0.8333, 0.5, 0.4827], ["C", 0.0, 0.8333, 0.4827], ["C", 0.0, 0.3333, 0.4827], ["Si", 0.1667, 0.6667, 0.4408], ["Si", 0.3333, 0.0, 0.4408], ["Si", 0.1667, 0.1667, 0.4408], ["Si", 0.3333, 0.5, 0.4408], ["Si", 0.5, 0.8333, 0.4408], ["Si", 0.5, 0.3333, 0.4408], ["Si", 0.6667, 0.6667, 0.4408], ["Si", 0.8333, 0.0, 0.4408], ["Si", 0.6667, 0.1667, 0.4408], ["Si", 0.8333, 0.5, 0.4408], ["Si", 0.0, 0.8333, 0.4408], ["Si", 0.0, 0.3333, 0.4408], ["C", 1.0, 0.5, 0.4269], ["C", 0.1667, 0.8333, 0.4269], ["C", 0.0, 0.0, 0.4269], ["C", 0.1667, 0.3333, 0.4269], ["C", 0.3333, 0.6667, 0.4269], ["C", 0.3333, 0.1667, 0.4269], ["C", 0.5, 0.5, 0.4269], ["C", 0.6667, 0.8333, 0.4269], ["C", 0.5, 1.0, 0.4269], ["C", 0.6667, 0.3333, 0.4269], ["C", 0.8333, 0.6667, 0.4269], ["C", 0.8333, 0.1667, 0.4269], ["Si", 1.0, 0.5, 0.3849], ["Si", 0.1667, 0.8333, 0.3849], ["Si", 0.0, 0.0, 0.3849], ["Si", 0.1667, 0.3333, 0.3849], ["Si", 0.3333, 0.6667, 0.3849], ["Si", 0.3333, 0.1667, 0.3849], ["Si", 0.5, 0.5, 0.3849], ["Si", 0.6667, 0.8333, 0.3849], ["Si", 0.5, 1.0, 0.3849], ["Si", 0.6667, 0.3333, 0.3849], ["Si", 0.8333, 0.6667, 0.3849], ["Si", 0.8333, 0.1667, 0.3849], ["C", 0.1667, 0.6667, 0.3709], ["C", 0.3333, 0.0, 0.3709], ["C", 0.1667, 0.1667, 0.3709], ["C", 0.3333, 0.5, 0.3709], ["C", 0.5, 0.8333, 0.3709], ["C", 0.5, 0.3333, 0.3709], ["C", 0.6667, 0.6667, 0.3709], ["C", 0.8333, 0.0, 0.3709], ["C", 0.6667, 0.1667, 0.3709], ["C", 0.8333, 0.5, 0.3709], ["C", 0.0, 0.8333, 0.3709], ["C", 0.0, 0.3333, 0.3709], ["H", 0.1667, 0.6667, 0.3471], ["H", 0.3333, 0.0, 0.3471], ["H", 0.1667, 0.1667, 0.3471], ["H", 0.3333, 0.5, 0.3471], ["H", 0.5, 0.8333, 0.3471], ["H", 0.5, 0.3333, 0.3471], ["H", 0.6667, 0.6667, 0.3471], ["H", 0.8333, 0.0, 0.3471], ["H", 0.6667, 0.1667, 0.3471], ["H", 0.8333, 0.5, 0.3471], ["H", 0.0, 0.8333, 0.3471], ["H", 0.0, 0.3333, 0.3471], ["Si", 0.9994, 0.4934, 0.0012], ["Si", 0.1664, 0.8292, 0.9989], ["Si", 0.0016, 0.9991, 0.9998], ["Si", 0.1716, 0.333, 0.0001], ["Si", 0.3333, 0.6653, 0.9999], ["Si", 0.3345, 0.1646, 0.9993], ["Si", 0.503, 0.5073, 0.0], ["Si", 0.6693, 0.8314, 0.9992], ["Si", 0.5073, 0.0025, 0.9984], ["Si", 0.6691, 0.3329, 0.9983], ["Si", 0.836, 0.663, 0.0013], ["Si", 0.8392, 0.1671, 1.0], ["C", 0.1667, 0.6646, 0.0136], ["C", 0.3363, 0.9977, 0.0124], ["C", 0.1685, 0.1641, 0.0137], ["C", 0.3351, 0.5012, 0.0143], ["C", 0.5029, 0.8336, 0.0126], ["C", 0.5018, 0.3351, 0.0122], ["C", 0.671, 0.6681, 0.0144], ["C", 0.8347, 0.9985, 0.0133], ["C", 0.671, 0.1677, 0.0131], ["C", 0.8334, 0.4965, 0.0142], ["C", 0.0027, 0.833, 0.0135], ["C", 0.0037, 0.3303, 0.0146], ["Si", 0.1667, 0.6664, 0.0557], ["Si", 0.3338, 0.9993, 0.0552], ["Si", 0.1668, 0.1659, 0.0557], ["Si", 0.3333, 0.5002, 0.0559], ["Si", 0.5007, 0.8336, 0.0553], ["Si", 0.5004, 0.3338, 0.0551], ["Si", 0.6673, 0.667, 0.056], ["Si", 0.8334, 0.9995, 0.0556], ["Si", 0.6674, 0.167, 0.0554], ["Si", 0.8326, 0.4988, 0.0559], ["Si", 0.0008, 0.8336, 0.0557], ["Si", 0.0006, 0.3325, 0.0561], ["C", 0.1667, 0.5, 0.0698], ["C", 0.3333, 0.8333, 0.0698], ["C", 0.1667, 1.0, 0.0698], ["C", 0.3333, 0.3333, 0.0698], ["C", 0.5, 0.6667, 0.0698], ["C", 0.5, 0.1667, 0.0698], ["C", 0.6667, 0.5, 0.0698], ["C", 0.8333, 0.8333, 0.0698], ["C", 0.6667, 1.0, 0.0698], ["C", 0.8333, 0.3333, 0.0698], ["C", 0.0, 0.6667, 0.0698], ["C", 0.0, 0.1667, 0.0698], ["Si", 0.1667, 0.5, 0.1118], ["Si", 0.3333, 0.8333, 0.1118], ["Si", 0.1667, 1.0, 0.1118], ["Si", 0.3333, 0.3333, 0.1118], ["Si", 0.5, 0.6667, 0.1118], ["Si", 0.5, 0.1667, 0.1118], ["Si", 0.6667, 0.5, 0.1118], ["Si", 0.8333, 0.8333, 0.1118], ["Si", 0.6667, 1.0, 0.1118], ["Si", 0.8333, 0.3333, 0.1118], ["Si", 0.0, 0.6667, 0.1118], ["Si", 0.0, 0.1667, 0.1118], ["C", 0.1667, 0.6667, 0.1258], ["C", 0.3333, 0.0, 0.1258], ["C", 0.1667, 0.1667, 0.1258], ["C", 0.3333, 0.5, 0.1258], ["C", 0.5, 0.8333, 0.1258], ["C", 0.5, 0.3333, 0.1258], ["C", 0.6667, 0.6667, 0.1258], ["C", 0.8333, 0.0, 0.1258], ["C", 0.6667, 0.1667, 0.1258], ["C", 0.8333, 0.5, 0.1258], ["C", 0.0, 0.8333, 0.1258], ["C", 0.0, 0.3333, 0.1258], ["Si", 0.1667, 0.6667, 0.1677], ["Si", 0.3333, 0.0, 0.1677], ["Si", 0.1667, 0.1667, 0.1677], ["Si", 0.3333, 0.5, 0.1677], ["Si", 0.5, 0.8333, 0.1677], ["Si", 0.5, 0.3333, 0.1677], ["Si", 0.6667, 0.6667, 0.1677], ["Si", 0.8333, 0.0, 0.1677], ["Si", 0.6667, 0.1667, 0.1677], ["Si", 0.8333, 0.5, 0.1677], ["Si", 0.0, 0.8333, 0.1677], ["Si", 0.0, 0.3333, 0.1677], ["C", 1.0, 0.5, 0.1816], ["C", 0.1667, 0.8333, 0.1816], ["C", 0.0, 0.0, 0.1816], ["C", 0.1667, 0.3333, 0.1816], ["C", 0.3333, 0.6667, 0.1816], ["C", 0.3333, 0.1667, 0.1816], ["C", 0.5, 0.5, 0.1816], ["C", 0.6667, 0.8333, 0.1816], ["C", 0.5, 1.0, 0.1816], ["C", 0.6667, 0.3333, 0.1816], ["C", 0.8333, 0.6667, 0.1816], ["C", 0.8333, 0.1667, 0.1816], ["Si", 1.0, 0.5, 0.2236], ["Si", 0.1667, 0.8333, 0.2236], ["Si", 0.0, 0.0, 0.2236], ["Si", 0.1667, 0.3333, 0.2236], ["Si", 0.3333, 0.6667, 0.2236], ["Si", 0.3333, 0.1667, 0.2236], ["Si", 0.5, 0.5, 0.2236], ["Si", 0.6667, 0.8333, 0.2236], ["Si", 0.5, 1.0, 0.2236], ["Si", 0.6667, 0.3333, 0.2236], ["Si", 0.8333, 0.6667, 0.2236], ["Si", 0.8333, 0.1667, 0.2236], ["C", 0.1667, 0.6667, 0.2377], ["C", 0.3333, 0.0, 0.2377], ["C", 0.1667, 0.1667, 0.2377], ["C", 0.3333, 0.5, 0.2377], ["C", 0.5, 0.8333, 0.2377], ["C", 0.5, 0.3333, 0.2377], ["C", 0.6667, 0.6667, 0.2377], ["C", 0.8333, 0.0, 0.2377], ["C", 0.6667, 0.1667, 0.2377], ["C", 0.8333, 0.5, 0.2377], ["C", 0.0, 0.8333, 0.2377], ["C", 0.0, 0.3333, 0.2377], ["H", 0.1667, 0.6667, 0.2614], ["H", 0.3333, 0.0, 0.2614], ["H", 0.1667, 0.1667, 0.2614], ["H", 0.3333, 0.5, 0.2614], ["H", 0.5, 0.8333, 0.2614], ["H", 0.5, 0.3333, 0.2614], ["H", 0.6667, 0.6667, 0.2614], ["H", 0.8333, 0.0, 0.2614], ["H", 0.6667, 0.1667, 0.2614], ["H", 0.8333, 0.5, 0.2614], ["H", 0.0, 0.8333, 0.2614], ["H", 0.0, 0.3333, 0.2614], ["Zr", 0.7184, 0.8894, 0.8788], ["O", 0.1625, 0.8204, 0.9619], ["Nd", 0.0485, 0.1973, 0.9276], ["O", 0.9056, 0.3193, 0.9051], ["O", 0.9916, 0.4879, 0.6439], ["O", 0.1819, 0.272, 0.7856], ["Nd", 0.4645, 0.0567, 0.7437], ["O", 0.0618, 0.9997, 0.8201], ["O", 0.6011, 0.1834, 0.8333], ["O", 0.1603, 0.5563, 0.8671], ["O", 0.8383, 0.4746, 0.8535], ["O", 0.4832, 0.1657, 0.6988], ["O", 0.6731, 0.8223, 0.9619], ["O", 0.6654, 0.3238, 0.9614], ["O", 0.3151, 0.768, 0.9106], ["Zr", 0.3062, 0.004, 0.6751], ["O", 0.3877, 0.5216, 0.8205], ["O", 0.8685, 0.0543, 0.7822], ["O", 0.2456, 0.9012, 0.7718], ["O", 0.6558, 0.3293, 0.6466], ["Zr", 0.3866, 0.6558, 0.791], ["O", 0.5082, 0.5334, 0.964], ["O", 0.623, 0.6187, 0.7051], ["O", 0.99, 0.9928, 0.9625], ["O", 0.3641, 0.253, 0.8366], ["Zr", 0.014, 0.1676, 0.8135], ["O", 0.1853, 0.558, 0.7057], ["Nd", 0.0772, 0.6166, 0.9295], ["O", 0.2016, 0.5788, 0.7692], ["O", 0.2867, 0.3206, 0.6996], ["Nd", 0.6487, 0.0069, 0.8084], ["O", 0.1795, 0.3284, 0.9643], ["O", 0.5579, 0.4229, 0.8799], ["O", 0.9168, 0.3024, 0.8179], ["O", 0.8424, 0.6629, 0.9647], ["O", 0.813, 0.771, 0.8553], ["Zr", 0.7706, 0.5972, 0.8757], ["Zr", 0.4663, 0.6916, 0.9295], ["Zr", 0.1109, 0.1819, 0.6757], ["O", 0.5805, 0.8092, 0.7734], ["O", 0.2546, 0.1775, 0.9004], ["O", 0.3342, 0.9832, 0.8743], ["O", 0.999, 0.0033, 0.6455], ["O", 0.6679, 0.701, 0.9094], ["O", 0.6717, 0.8407, 0.6467], ["O", 0.9879, 0.663, 0.6976], ["O", 0.8534, 0.166, 0.6441], ["O", 0.6933, 0.1512, 0.7648], ["Nd", 0.3265, 0.4241, 0.8661], ["O", 0.3036, 0.8576, 0.7045], ["O", 0.8185, 0.6529, 0.6444], ["Zr", 0.4814, 0.2015, 0.8645], ["O", 0.9388, 0.684, 0.7754], ["O", 0.4968, 0.757, 0.875], ["Nd", 0.5195, 0.3961, 0.6791], ["O", 0.8334, 0.8786, 0.7295], ["Zr", 0.7134, 0.1859, 0.9327], ["Nd", 0.504, 0.7316, 0.6805], ["O", 0.6811, 0.0091, 0.9092], ["Nd", 0.6837, 0.6685, 0.7564], ["Zr", 0.8398, 0.8089, 0.9385], ["Nd", 0.466, 0.3565, 0.9325], ["Zr", 0.3129, 0.7772, 0.8631], ["Nd", 0.1947, 0.3896, 0.738], ["O", 0.552, 0.1973, 0.9083], ["Nd", 0.1228, 0.7022, 0.7394], ["O", 0.3337, 0.6699, 0.9633], ["O", 0.4887, 0.527, 0.6451], ["Nd", 0.0901, 0.9667, 0.8696], ["O", 0.8459, 0.1675, 0.963], ["O", 0.3519, 0.497, 0.9143], ["O", 0.4868, 0.2436, 0.773], ["O", 0.6319, 0.9828, 0.7112], ["O", 0.1607, 0.3267, 0.6442], ["O", 0.3174, 0.6709, 0.646], ["Zr", 0.8066, 0.0422, 0.7384], ["O", 0.5243, 0.0167, 0.9613], ["Zr", 0.0872, 0.8412, 0.8014], ["Zr", 0.1271, 0.6343, 0.6707], ["O", 0.6322, 0.5035, 0.7983], ["Nd", 0.3411, 0.99, 0.9302], ["Zr", 0.4139, 0.3585, 0.7946], ["Zr", 0.9657, 0.3789, 0.8608], ["O", 0.8005, 0.0224, 0.8444], ["O", 0.0792, 0.2589, 0.8578], ["O", 0.9753, 0.1888, 0.7119], ["O", 0.9889, 0.4743, 0.9656], ["O", 0.1308, 0.7882, 0.8402], ["O", 0.3344, 0.1587, 0.9628], ["Nd", 0.6908, 0.1602, 0.6733], ["O", 0.4257, 0.5109, 0.7617], ["O", 0.1662, 0.8292, 0.6459], ["O", 0.4861, 0.0012, 0.6469], ["O", 0.9208, 0.9649, 0.9034], ["Nd", 0.8913, 0.8053, 0.6815], ["O", 0.3233, 0.1724, 0.6464], ["Nd", 0.7362, 0.3627, 0.7983], ["O", 0.4093, 0.8123, 0.8216], ["O", 0.1382, 0.0109, 0.6933], ["O", 0.9365, 0.7067, 0.9055]]}, "definitions": "The barrier for holes is the channel's valence edge less the insulator's, and that for electrons is the insulator's conduction edge less the channel's. By our own rule, the glass's valence edge passes over one filled level for every 20 anions, which in oxides usually puts it 0.2 to 0.7 eV under the highest, and with nitrogen can put it further. Its conduction edge passes over up to as many empty levels that are spread over fewer than ten atoms.", "run_times": ["r²SCAN and HSE06 on the channel's crystal in our DFT code (8 atoms): 8 s on 16 vCPUs (Intel Xeon).", "melt, quench and vibrations of the glass with PET-MAD, 6 runs (99 atoms): 1,212 to 2,314 s each on 4 vCPUs (AMD EPYC, Intel Xeon).", "r²SCAN relaxation of the glass in our DFT code, 6 runs (99 atoms): 131 to 801 s each on 16 vCPUs (AMD EPYC, Intel Xeon).", "levels of the glass in our DFT code, once with HSE06 and twice with dielectric-dependent PBE0, 6 runs (99 atoms): 216 to 398 s each on 16 vCPUs (AMD EPYC).", "melt and quench of the insulator on the channel with PET-MAD, 10 runs (268 atoms): 650 to 2,106 s each on 16 vCPUs (AMD EPYC, Intel Xeon).", "r²SCAN relaxation of the stack in our DFT code, 10 runs (364 atoms): 235 to 566 s each on 16 vCPUs (AMD EPYC, Intel Xeon)."]}